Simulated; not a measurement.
{"formula": "SrLa2Te3", "space_group": "P-3m1", "property": "plasma frequency and Fermi velocity", "method": {"name": "r²SCAN+rVV10", "program": "The DFT code and BoltzTraP2 26.3.1", "known_error": "In our tests on 28 metals, its plasma frequencies missed the measured ones by 13% in the median and were mostly too high, most of all in the magnets Fe and FeSn, at 1.7 and 2.6 times the measured."}, "notes": ["BoltzTraP2 interpolated the bands from 846 irreducible k-points. The sums over the Fermi surface are at 300 K, without spin–orbit coupling. The plasma frequency is Drude's, unscreened. All electrons are taken to have one mean free path λ, which isn't calculated. Correlations that make electrons heavier are left out."], "structure": {"cell": {"a": 4.607, "c": 11.331}, "sites": [["Sr", "1a", 0, 0, 0], ["La", "2d", "1/3", "2/3", 0.3446], ["Te", "1b", 0, 0, 0.5], ["Te", "2d", "1/3", "2/3", 0.8283]], "relaxed_in": "r²SCAN+rVV10", "starting_structure": "a calculated one from the Open Quantum Materials Database"}, "values": {"plasma_frequency_eV": 2.61, "rms_fermi_velocity_1e5_m_per_s": 4.46, "resistivity_times_mean_free_path_1e-16_ohm_m2": 34.7, "lowest_plasma_frequency_eV": 1.28, "highest_plasma_frequency_eV": 3.06, "resistivity_times_mean_free_path_along_best_axis_1e-16_ohm_m2": 25.6, "resistivity_times_mean_free_path_along_worst_axis_1e-16_ohm_m2": 118}, "ground_state": {"method": "r²SCAN+rVV10", "program": "dft", "energy_above_hull_meV_per_atom": 15, "magnetic_order": "none"}, "notes_on_the_results": {"notes": ["The plasma frequency is 3.06 eV in the ab plane and 1.28 along c, with a root mean square of 2.61. On their own k-mesh, these sums have 0.46 states per eV and atom at the Fermi level.", "The resistivity times λ is 25.6 × 10⁻¹⁶ Ω m² in the ab plane and 118 along c, with a harmonic mean of 34.7."]}, "run_times": {"this_property": ["r²SCAN+rVV10 single point with band energies (6 atoms, 243 k-points, bands at 50 k-points): 14 s on 4 vCPUs (AMD EPYC).", "r²SCAN+rVV10 single point with band energies, 6 runs (6 atoms, 243 k-points): from 9 s (bands at 303 k-points) to 18 s (bands at 846 k-points) on 16 vCPUs (AMD EPYC), summing to 74 s.", "BoltzTraP2, band interpolation and Boltzmann transport, 4 runs (6 atoms, 3 bands): from 3 s (303 irreducible k-points) to 5 s (846 irreducible k-points) on 4 vCPUs (Intel Xeon), summing to 17 s.", "Together these used 22 vCPU-minutes."]}}